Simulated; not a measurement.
{"formula": "Ba2PdO2F2", "space_group": "I4/mmm", "property": "band gap", "method": {"name": "HSE06, without phonons or spin–orbit coupling", "program": "dft", "known_error": "We have no test on such crystals, and in our tests on nine compounds of Pd, Pt or Ir without moments, none an oxide, fluoride or chloride, HSE06 missed the measured gap by 0.3 eV on average, either way."}, "notes": ["Coordinates of k are in the reciprocal axes of the conventional cell.", "The remaining notes are on the crystal's structure and ground state.", "Without a U, r²SCAN can turn an insulating oxide or halide with moments into a metal.", "r²SCAN can give a metal moments that are too large, or that the real one lacks, and can choose the wrong order."], "caution": "Some of these results are doubtful; see the notes after them.", "values": {"band_gap_eV": 0.38, "gap_type": "indirect", "valence_top_at": "zone-boundary point k = (0.5, 0.5, 0)", "conduction_bottom_at": "zone-boundary point k = (0, 0, 1)", "least_direct_gap_eV": 1.66, "least_direct_gap_at": "zone-boundary point k = (0, 0, 1)"}, "structure": {"cell": {"a": 4.158, "c": 14.031}, "sites": [["Ba", "4e", 0, 0, 0.3653], ["Pd", "2a", 0, 0, 0], ["O", "4c", 0, 0.5, 0], ["F", "4d", 0, 0.5, 0.25]], "relaxed_in": "r²SCAN", "starting_structure": "a measured one from the Crystallography Open Database"}, "ground_state": {"method": "r²SCAN", "program": "dft", "energy_above_hull_meV_per_atom": 57, "band_gap_eV": 0.0, "magnetic_order": "ferromagnetic", "kind_of_order_is_decided_in_this_method": false}, "notes_on_the_results": {"notes": ["HSE06 loses the moments that r²SCAN has, so its result is for a state without any."]}, "run_times": {"this_property": ["HSE06 single point with band energies, 2 runs (7 atoms, 147 k-points, spin-polarised): 65 s (bands at 2 k-points) and 3.2 min (bands at 3 k-points) on 16 vCPUs (Intel Xeon).", "PBEsol+U single point (7 atoms, 25 k-points, spin-polarised): 5 s on 4 vCPUs (Intel Xeon).", "HSE06 single point (7 atoms, 147 k-points, spin-polarised): 71 s on 16 vCPUs (Intel Xeon).", "Together these used 89 vCPU-minutes."]}}